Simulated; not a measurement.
{"formula": "LiZrPt", "space_group": "Cmcm", "property": "optical response and colour of a metal", "method": {"name": "r²SCAN", "program": "dft", "known_error": "In our tests on 21 metals, its reflectance near 633 nm missed the measured one by 4 percentage points in the median, but by 19 to 28 in copper, TiN and AuAl₂, and in an earlier test by 38 in VN."}, "notes": ["The spectrum is that of independent particles, without local fields or spin–orbit coupling. The free electrons' damping isn't calculated, but taken as 0.1 eV. The transitions between bands are smeared by 0.1 eV, and their lifetimes, which would smooth peaks and dips, are left out.", "A reflectance is a flat surface's at normal incidence, and the colour is that of its mirror reflection in daylight. They and ε are means over polarisations. The film is free-standing and has that mean ε, and the sunlight is AM1.5G. The sphere is far smaller than the wavelength, and a value for a range is a mean over photon energy.", "The lowest plasmon is taken as the first energy at which ε₁ rises through zero with an ε₂ under 2, or under 5 if that zero is sharp. The strongest peak of energy loss can lie far higher. Over 8 eV ε₁ often grazes zero, so the plasmon can be many eV wide, and another zero could have counted. Its energy hasn't been tested against measurement."], "values": {"unscreened_plasma_energy_of_free_electrons_eV": 3.63, "least_unscreened_plasma_energy_over_polarisations_eV": 3.18, "polarisation_of_plasmon_and_onset": "along c", "lowest_plasmon_eV": 11.23, "interband_onset_eV": null, "reflectance_percent": {"450 nm": 41, "550 nm": 46, "633 nm": 50, "650 nm": 52}, "permittivity_at_633_nm": {"ε1": -2.9, "ε2": 14}, "interband_ε2": {"0.5 eV": 36, "0.75 eV": 30, "1 eV": 33, "1.25 eV": 28, "1.5 eV": 25, "2 eV": 13, "3 eV": 8.0, "5 eV": 11}, "plasmonic_quality_−ε1/ε2_at_633_nm": 0.21, "colour_CIELAB": {"L*": 74, "a*": 2, "b*": 6, "C*": 7}, "sunlight_absorbed_by_an_opaque_piece_percent": 46, "daylight_through_a_10_nm_film_percent": 36, "width_of_hyperbolic_range_eV": 0.0, "absorption_of_a_small_sphere_in_water_um2_per_um3": {"400 to 700 nm": 21, "700 to 1350 nm": 6.0}, "mean_interband_ε2_from_800_to_2500_nm": 30}, "structure": {"cell": {"a": 4.399, "b": 9.194, "c": 5.137}, "sites": [["Li", "4a", 0, 0, 0], ["Zr", "4c", 0, 0.2901, 0.25], ["Pt", "4c", 0, 0.604, 0.25]], "relaxed_in": "r²SCAN", "starting_structure": "a guess, made by putting other elements into another crystal's structure, and relaxing or resizing it with learned potentials"}, "ground_state": {"method": "r²SCAN", "program": "dft", "energy_above_hull_meV_per_atom": 0, "magnetic_order": "none"}, "notes_on_the_results": {"notes": ["The free electrons' plasma energy is 3.63 eV (3.8 along a, 3.2 along b and 3.9 along c). The plasmon is given for light polarised along c, where the crystal conducts best. That polarisation's ε₁ first rises through zero at 0.83 eV, but with an ε₂ of 26 that is too damped to count as a plasmon. The lowest zero that is sharp, or has little loss, is the plasmon at 11.23 eV. By axis, the lowest plasmons are: 7.62 eV (a zero at 2.00 eV is too damped) along a, none under 8 eV (a zero at 0.57 eV is too damped) along b and none under 8 eV (a zero at 0.83 eV is too damped) along c.", "Up to 8 eV, the mean ε₂ of the transitions between bands has a local peak of 12 at 4.4 eV. For light polarised along c, the ε₂ of the transitions between bands is already over 1 at 0.3 eV, the lowest energy that is looked at, so no onset is given. A clear window, in which it stays under 1 just above the plasmon, is looked for only where the plasmon lies under 5 eV.", "At 633 nm, by axis, ε is −0.52 + 8.3i along a, −7.0 + 20i along b and −1.3 + 14i along c. Depending on the polarisation, it reflects 40% along a, 61% along b and 49% along c, a contrast of 21 points.", "The absorption of a small sphere of it in water has no strong, clear peak between 0.5 and 5 eV, but rises to 43 μm² per μm³ by 5 eV. The sphere's plasmon needs ε₁ near −3.5 and a small ε₂.", "From 4.74 eV to 6.20 eV, ε₁ is negative for one polarisation and positive for another, and that is the widest of several such stretches. But to count as hyperbolic it has to be larger in size than ε₂ in both, and no such range is 0.05 eV wide. Within that stretch it comes nearest at 5.03 eV, where ε is 1.5 + 8.7i along a, −2.0 + 11i along b and 1.1 + 12i along c."]}, "run_times": {"this_property": ["r²SCAN single point with independent-particle optics (6 atoms, 560 k-points, 280-point k-mesh for the optics, 86 bands, k·p interpolation between the k-points): 73 s on 4 vCPUs (Intel Xeon)."]}}